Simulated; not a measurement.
{"formula": "Ag8SiS6", "space_group": "Pna2_1", "property": "an insulator's band gap by Slater's half-occupation idea, a semilocal stand-in for GW", "method": {"name": "the DFT-1/2 method, starting from the crystal as relaxed in r²SCAN", "program": "VASP 6.6.1; Quantum ESPRESSO 7.5 for the free atoms' tabulated potentials", "run_in": "PBEsol-1/2", "in_general": "Ferreira, Marques and Teles's method (2008) adds to PBEsol the change in an atom's potential on losing half an electron, cut off to give the widest gap. It is self-consistent, without spin–orbit coupling. Against Tran and Blaha's measured gaps (2017), ours average 0.3 eV too wide for 32 semiconductors (at worst 1.0), and too narrow for five wide-gap oxides (0.5), seven wide-gap halides (1.0), and copper(I) oxide and halides (0.9). Quantum ESPRESSO's atomic code gives that change in the potential, and VASP the levels. Our own scripts trim the change, add it to the PAW data, choose the shells and radii, and find the band edges.", "caveats": ["Its base functional and its rule for d shells were kept here partly because the alternatives overshot measured gaps further, and this crystal may have been among those compared."]}, "notes": ["In plain PBEsol, the valence top's projection on the atoms' orbitals is 52% Ag d and 44% S p. Half an electron was taken from each of Ag 4d and S 3p."], "values": {"band_gap_in_PBEsol-1/2_in_eV": 1.77, "excess_of_the_least_direct_gap_over_the_band_gap_in_PBEsol-1/2_in_eV": 0}, "structure": {"cell": {"a": 15.084, "b": 7.463, "c": 10.571}, "sites": [["Ag", "4a", 0.0125, 0.0155, 0], ["Ag", "4a", 0.0611, 0.2333, 0.2249], ["Ag", "4a", 0.0684, 0.5717, 0.9063], ["Ag", "4a", 0.0888, 0.607, 0.5813], ["Ag", "4a", 0.1325, 0.2682, 0.7569], ["Ag", "4a", 0.2243, 1.0028, 0.9708], ["Ag", "4a", 0.2308, 0.8765, 0.5767], ["Ag", "4a", 0.2404, 0.6299, 0.7915], ["Si", "4a", 0.1233, 0.732, 0.2378], ["S", "4a", 0.0075, 0.7275, 0.1214], ["S", "4a", 0.1137, 0.8259, 0.7559], ["S", "4a", 0.1214, 0.502, 0.3589], ["S", "4a", 0.1204, 0.269, -0.0058], ["S", "4a", 0.1275, 0.9642, 0.3579], ["S", "4a", 0.236, 0.728, 0.1166]], "relaxed_in": "r²SCAN", "starting_structure": "a measured one from the Crystallography Open Database"}, "notes_on_the_results": {"notes": ["Band gap in PBEsol-1/2, by VASP, on the structure that r²SCAN gave: 1.77 eV, direct, at Γ.", "The radii were scanned on a coarser k-mesh, where plain PBEsol gives a gap of 0.65 eV. Each shell was scanned with the other kept shells corrected. With Ag 4d's potential cut off at 0.99, 1.16 and 1.35 Å, the gap is 1.70, 1.77 and 1.70 eV, against 1.11 without it, so 1.15 Å was taken, at the peak of a curve through those. With S 3p's potential cut off at 1.58, 1.85 and 2.17 Å, the gap is 1.64, 1.77 and 1.65 eV, against 0.95 without it, so 1.85 Å was taken.", "With the correction, the projection is 51% Ag d and 46% S p at the valence top, and 36% S s, 27% Ag s, 22% Ag d and 13% S p at the conduction bottom. Only 50% of the bottom projects on the atoms' orbitals, so much of it lies outside their spheres, which those shares don't show.", "Band gap in r²SCAN itself, by our DFT code in the ground state: 1.08 eV, direct, at Γ."]}, "run_times": {"this_calculation": ["VASP, PBEsol-1/2 ground state and band-edge search, with the coarser runs that choose the correction (60 atoms, 12 k-points): 3.0 h on 60 vCPUs (AMD EPYC)."]}}